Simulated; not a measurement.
{"formula": "BaCaFeSe3", "space_group": "Cmcm", "property": "altermagnetism and spin splitting", "method": {"name": "r²SCAN+rVV10", "program": "dft", "known_error": "Its classing of a given order agreed with a second analysis for all 137 antiferromagnets in our tests, so it is as sure as the calculated order and structure."}, "notes": ["The remaining notes are on the crystal's structure and ground state.", "r²SCAN's large moments can open a gap in a chalcogenide or pnictide of Fe, Co or Ni that is really a metal, as FeSe is, though a real gap may also be over twice as wide.", "r²SCAN+rVV10 can choose the wrong magnetic order, or give one to a crystal that really has none."], "structure": {"cell": {"a": 4.272, "b": 13.81, "c": 10.954}, "sites": [["Ba", "4c", 0, 0.2597, 0.25], ["Ca", "4a", 0, 0, 0], ["Fe", "4c", 0, 0.5378, 0.25], ["Se", "4c", 0, 0.9368, 0.25], ["Se", "8f", 0, 0.3622, 0.5688]], "relaxed_in": "r²SCAN+rVV10", "starting_structure": "a calculated one from the Open Quantum Materials Database"}, "values": {"is_altermagnet": false, "largest_spin_moment_within_a_sphere_μB": 3.28}, "ground_state": {"method": "r²SCAN+rVV10", "program": "dft", "energy_above_hull_meV_per_atom": 54, "magnetic_order": "antiferromagnetic"}, "notes_on_the_results": {"notes": ["In the calculated order, spins are parallel out to 4.27 Å, and opposed in all of the Fe–Fe pairs at 5.58 Å and in all at 7.02 Å. The real crystal's pattern can be another.", "It isn't an altermagnet, since an inversion takes one spin's atoms to the other's, which makes the two spins' bands the same at every k-point. None of the orders that were searched is one."]}}